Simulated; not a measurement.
{"formula": "NiSe2", "space_group": "C2/m", "property": "band gap", "method": {"name": "HSE06, without phonons or spin–orbit coupling", "program": "dft", "known_error": "In our tests HSE06 left no gap in two magnets that are measured to have one of about 1 eV or more."}, "notes": ["The calculation keeps the crystal's symmetry, so it could miss a gap that needs orbitals or charges to order, or atoms to pair.", "The remaining notes are on the crystal's structure and ground state.", "A non-collinear magnetic order, of which none was calculated, may be lower.", "Without a U, r²SCAN can turn an insulating sulfide or selenide with moments into a metal, as r²SCAN did GaV₄S₈ in our tests, though most such metals had no gap in HSE06 either.", "r²SCAN can give a metal moments that are too large, or that the real one lacks, and can choose the wrong order."], "caution": "Some of these results are doubtful; see the notes after them.", "values": {"band_gap_eV": 0.0, "sizes_of_the_largest_moments_within_atomic_spheres_μB": {"Ni": 1.23}}, "structure": {"cell": {"a": 18.325, "b": 3.594, "c": 4.94, "beta": 89.23}, "sites": [["Ni", "2a", 0, 0, 0], ["Ni", "4i", 0.3388, 0, 0.4723], ["Se", "4i", 0.1226, 0, 0.8136], ["Se", "4i", 0.2139, 0, 0.2712], ["Se", "4i", 0.4588, 0, 0.6979]], "relaxed_in": "r²SCAN", "starting_structure": "a calculated one from the Open Quantum Materials Database"}, "ground_state": {"method": "r²SCAN", "program": "dft", "energy_above_hull_meV_per_atom": 39, "band_gap_eV": 0.0, "magnetic_order": "antiferromagnetic"}, "notes_on_the_results": {"notes": ["The moments change markedly in HSE06: one on Ni is 1.00 μB, against 0.18 μB in r²SCAN.", "The remaining notes are on the crystal's structure and ground state.", "The crystal lies 39 meV per atom above another structure of this formula, a measured one (COD 1537617) in space group Pa-3."]}, "run_times": {"this_property": ["HSE06 single point with band energies, 2 runs (18 atoms, 48 k-points, bands at 15 k-points, spin-polarised): 5.4 to 5.6 min each on 32 vCPUs (Intel Xeon).", "PBEsol+U single point, 6 runs (18 atoms, 8 k-points, spin-polarised): 16 to 29 s each on 4 vCPUs (Intel Xeon), summing to 2.2 min.", "PBEsol+U search for the lowest filling of the orbitals (18 atoms, 8 k-points, spin-polarised, light settings): 58 s on 4 vCPUs (Intel Xeon).", "Together these used 6.1 vCPU-hours."]}}